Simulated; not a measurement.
{"formula": "AcBeH5", "space_group": "R-3c", "property": "relaxed structure and formation energy", "method": {"name": "r²SCAN", "program": "dft", "known_error": "On compounds other than oxides and halides in our tests, it missed measured formation enthalpies by 0.06 eV per atom and volumes by 1.6% on average."}, "notes": ["A learned potential took the relaxation's first steps, and DFT finished it. No distortion of lower symmetry was looked for, except any that an order of spins or orbitals brings, so the crystal may be unstable against one.", "The values with spin–orbit coupling rest on a further run, with no atom moved. All the others leave it out.", "The hull is built from a list of measured and predicted phases of these elements, in the same method. Most of those were relaxed by a learned potential and then loosely by DFT, which in a few left the potential's cell as it was.", "The formation energy leaves out zero-point energy, which matters with so much hydrogen.", "A label such as H1 counts that element's sites, in the structure's order.", "The formation energy is relative to fcc Ac, hcp Be and H₂ molecules.", "Our list of phases has no other structure of this formula, so none was compared.", "Actinium has no stable isotope, so this crystal is radioactive.", "The gap in r²SCAN is typically 20 to 30% too narrow, by our tests."], "structure": {"cell": {"a": 4.435, "c": 24.276}, "sites": [["Ac", "6b", 0, 0, 0], ["Be", "6a", 0, 0, 0.25], ["H", "12c", 0, 0, 0.1801], ["H", "18e", 0.3238, 0, 0.25]], "relaxed_in": "r²SCAN", "before_relaxation": {"source": "a guess, made by putting other elements into another crystal's structure, and relaxing or resizing it with learned potentials", "space_group": "R-3c", "cell": {"a": 4.451, "c": 24.945}, "sites": [["Ac", "6b", 0, 0, 0], ["Be", "6a", 0, 0, 0.25], ["H", "12c", 0, 0, 0.1809], ["H", "18e", 0.3198, 0, 0.25]]}}, "values": {"formation_energy_eV_per_atom": -0.481, "energy_above_hull_meV_per_atom": 0, "cohesive_energy_eV_per_atom": 3.2, "band_gap_eV": 2.64, "gap_is_direct": false, "least_direct_gap_eV": 3.29, "density_g_per_cm3": 5.81, "volume_Å3_per_atom": 9.84, "magnetic_order": "none", "formation_energy_with_spin_orbit_eV_per_atom": -0.478, "band_gap_with_spin_orbit_eV": 2.61, "least_direct_gap_with_spin_orbit_eV": 3.29, "dimensions_of_bonding": 3, "is_polar": false, "nearest_neighbours_Å": {"Be–H": 1.44, "Ac–H": 2.52}, "neighbours": {"Ac": "12 H (6 at 2.52 and 6 at 2.58 Å) [AcH₁₂ cuboctahedron]", "Be": "5 H (3 at 1.44 and 2 at 1.70 Å) [BeH₅ trigonal bipyramid]", "H1": "1 Be at 1.70 Å and 3 Ac at 2.58 Å", "H2": "1 Be at 1.44 Å and 2 Ac at 2.52 Å"}, "shortest_distances_of_other_pairs_Å": {"Ac–Be": 3.26}, "lowest_mixture_of_other_formulas": [{"formula": "AcH3", "space_group": "Fm-3m", "share_of_atoms": 0.571, "formation_energy_eV_per_atom": -0.675, "structure_is_from": "the Materials Project"}, {"formula": "BeH2", "space_group": "Ibam", "share_of_atoms": 0.429, "formation_energy_eV_per_atom": -0.09, "structure_is_from": "the Materials Project"}], "energy_above_that_mixture_meV_per_atom": -56}, "notes_on_the_results": {"notes": ["Through its 12 H, Ac shares edges with 6 Ac and 6 Be, and corners with 6 Ac. Through its 5 H, Be shares edges with 6 Ac.", "The relaxed crystal is itself among the listed phases, one built by analogy with a form of AcPtH₅.", "No moments survive from a start with parallel spins.", "The band gap is indirect, from the zone-boundary point k = (0, 0.5, 1) to a point near k = (0.11, 0.01, 0.14). The least direct gap lies at a point near k = (0.14, 0.01, 0.22). Here k is in the reciprocal axes of the conventional cell."]}, "run_times": {"relaxation_and_ground_state": ["The learned potential PET-MAD, first guess at the structure, which DFT may not use (14 atoms): 11 s on 4 vCPUs (AMD EPYC).", "r²SCAN single point, 3 runs (14 atoms): from 3 s (49 k-points) to 12 s (64 k-points, spin-polarised) on 4 vCPUs (AMD EPYC), summing to 22 s.", "r²SCAN relaxation (14 atoms, 64 k-points, 7 steps): 16 s on 4 vCPUs (AMD EPYC).", "r²SCAN single point with band energies, 4 runs (14 atoms, 64 k-points): from 4 s (bands at 15 k-points) to 6 s (bands at 52 k-points) on 4 vCPUs (AMD EPYC), summing to 20 s.", "r²SCAN+SOC single point with band energies (14 atoms, 49 k-points, bands at 12 k-points): 7 s on 16 vCPUs (AMD EPYC).", "Together these used 6.5 vCPU-minutes."]}}